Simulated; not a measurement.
{"formula": "BaSr2F8", "space_group": "Immm", "property": "electric field gradients and quadrupole couplings", "method": {"name": "r²SCAN", "program": "dft", "known_error": "In our tests on 74 crystals, none a known magnet or with a U, 83 quadrupole couplings lay typically 10% from the measured ones, but small ones can be far off, and in four salts with nearly degenerate d orbitals Fe's Mössbauer splittings were mostly 1.6 to 3 times too large."}, "notes": ["The gradients are for atoms at rest. Vzz is the tensor's principal value of largest size. A coupling is the size of eQVzz/h, for the isotope's tabulated quadrupole moment Q (Stone, IAEA, INDC(NDS)-0833, 2021). A site's number counts its element's sites in the structure's order.", "The gradients are those of the magnetic state, whose order, uneven filling of the orbitals or slight distortion can give a site a gradient or an asymmetry that the structure's symmetry forbids. Where it makes a site's atoms differ, the largest is given. An NQR line leaves out the hyperfine field of that order, which would split it.", "The remaining notes are on the crystal's structure and ground state.", "r²SCAN can give a metal moments that are too large, or that the real one lacks, and can choose the wrong order."], "caution": "Some of these results are doubtful; see the notes after them.", "structure": {"cell": {"a": 4.137, "b": 6.097, "c": 12.874}, "sites": [["Ba", "2a", 0, 0, 0], ["Sr", "4i", 0, 0, 0.3098], ["F", "4h", 0, 0.1608, 0.5], ["F", "4j", 0.5, 0, 0.141], ["F", "8l", 0, 0.271, 0.165]], "relaxed_in": "r²SCAN", "starting_structure": "a calculated one from the Alexandria database"}, "values": {"sites": {"Ba": {"Vzz_1e21_V_per_m2": -13.2, "asymmetry": 0.08, "Vzz_axis": "along c", "isotope": "137Ba", "quadrupole_coupling_size_MHz": 75.3, "highest_NQR_line_MHz": 37.7}, "Sr": {"Vzz_1e21_V_per_m2": -3.07, "asymmetry": 0.19, "isotope": "87Sr", "quadrupole_coupling_size_MHz": 22.6, "highest_NQR_line_MHz": 3.76}, "F1": {"Vzz_1e21_V_per_m2": 24.3, "asymmetry": 0.05}, "F2": {"Vzz_1e21_V_per_m2": 14.8, "asymmetry": 0.13}, "F3": {"Vzz_1e21_V_per_m2": 4.92, "asymmetry": 0.15}}}, "ground_state": {"method": "r²SCAN", "program": "dft", "energy_above_hull_meV_per_atom": 65, "magnetic_order": "ferromagnetic"}, "notes_on_the_results": {"notes": ["At Sr, F1, F2 and F3, a coarser mesh of k-points may change the gradient by up to a quarter, or by 0.04 × 10²¹ V/m² where it is small.", "The remaining notes are on the crystal's structure and ground state.", "A distortion to a lower symmetry strains the crystal by up to 2.2% and shifts atoms by up to 0.06 Å, which is averaged out in the structure that is given.", "The ground state's Fermi level lies about 0.1 eV below a gap of about 0.8 eV, with 1 hole between them for every 11 atoms. The crystal's carriers and moments are those of holes in its anions' p bands. A functional without exact exchange spreads such holes too far, and so can a hybrid on the same symmetric structure. A real crystal would probably trap them, on single anions or in bonds between two, and not be a magnetic metal."]}, "run_times": {"this_property": ["r²SCAN single point with electric field gradients, 2 runs (22 atoms, spin-polarised): 2.0 min (294 k-points) and 4.2 min (648 k-points) on 16 vCPUs (AMD EPYC)."]}}